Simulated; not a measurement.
{"formula": "C12H24MgO2", "space_group": "P-1", "property": "band gap", "method": {"name": "HSE06, without phonons or spin–orbit coupling, but for the values that name the coupling", "program": "dft"}, "notes": ["HSE06's band edges were sought on its k-mesh, at points where the ground state's bands lie at or near their edges, and where its own levels pointed to a narrower gap. So a place that symmetry doesn't fix is usually taken from those bands, and is only rough.", "Coordinates of k are in the reciprocal axes of the conventional cell."], "caution": "The crystal's structure or ground state is in some doubt; see the notes after the results.", "values": {"band_gap_eV": 4.67, "gap_type": "indirect", "valence_top_at": "zone-boundary point k = (0.5, 0, 0.5)", "conduction_bottom_at": "near k = (0, 0.17, 0)", "least_direct_gap_eV": 4.73, "least_direct_gap_at": "near k = (0.03, −0.17, 0.18)", "band_gap_with_spin_orbit_eV": 4.67}, "structure": {"cell": {"a": 7.225, "b": 7.734, "c": 11.6, "alpha": 86.19, "beta": 81.33, "gamma": 70.58}, "sites": [["Mg", "2i", 0.2162, 0.1607, 0.2326], ["H", "2i", 0.052, 0.571, 0.1449], ["H", "2i", -0.076, 0.9592, 0.3618], ["H", "2i", 0.0675, 0.3548, 0.6235], ["H", "2i", 0.0623, 0.9235, 0.0776], ["H", "2i", 0.1451, 0.2264, 0.8133], ["H", "2i", 0.137, 0.6109, 0.569], ["H", "2i", 0.136, 0.7007, 0.9055], ["H", "2i", 0.1895, 0.5609, 0.3261], ["H", "2i", 0.1811, 0.1942, 0.4641], ["H", "2i", 0.1737, 0.3251, 0.0128], ["H", "2i", 0.2825, 0.7506, 0.5903], ["H", "2i", 0.2661, 0.8257, 0.8092], ["H", "2i", 0.1581, 0.8535, 0.4112], ["H", "2i", 0.282, 0.7369, 0.0934], ["H", "2i", 0.3619, 0.2895, 0.4062], ["H", "2i", 0.312, -0.0024, 0.9578], ["H", "2i", 0.3921, 0.4189, 0.8553], ["H", "2i", 0.3497, 0.3541, 0.6696], ["H", "2i", 0.3975, 0.3182, 0.0541], ["H", "2i", 0.3883, 1.029, 0.6233], ["H", "2i", 0.4704, 0.1106, 0.8866], ["H", "2i", 0.5268, 0.4576, 0.6101], ["H", "2i", 0.4303, 0.8762, 0.4336], ["H", "2i", 0.537, 0.5577, 0.7982], ["C", "2i", 0.0118, 0.6999, 0.1906], ["C", "2i", 0.052, 0.6728, 0.3174], ["C", "2i", 0.0703, 0.8555, 0.3423], ["C", "2i", 0.1371, 0.8173, 0.1377], ["C", "2i", 0.2239, 0.6425, 0.6286], ["C", "2i", 0.222, 0.7021, 0.8199], ["C", "2i", 0.3144, 0.1696, 0.3986], ["C", "2i", 0.3005, 0.2341, 0.0534], ["C", "2i", 0.4007, 0.5289, 0.7931], ["C", "2i", 0.3881, 0.479, 0.6686], ["C", "2i", 0.4127, 0.07, 0.9746], ["C", "2i", 0.4736, -0.0013, 0.4383], ["O", "2i", 0.0932, 0.7092, 0.7345], ["O", "2i", 0.1719, 0.9066, 0.235]], "relaxed_in": "r²SCAN+rVV10", "starting_structure": "a measured one from the Crystallography Open Database"}, "ground_state": {"method": "r²SCAN+rVV10", "program": "dft", "energy_above_hull_meV_per_atom": 224, "band_gap_eV": 3.75, "magnetic_order": "none"}, "notes_on_the_results": {"notes": ["Spin–orbit coupling doesn't change the gap in r²SCAN on this structure, and so is taken not to change HSE06's.", "The remaining notes are on the crystal's structure and ground state.", "The crystal's relaxation moved far from the starting structure.", "Its volume ends 8% smaller than in the measured structure from which it began. The calculation leaves out thermal and zero-point expansion."], "on_the_method": {"known_error": "In our tests on crystals other than halides to which it gave 4 to 6 eV, HSE06 missed 14 measured band gaps by 0.4 eV on average, nearly always too narrow, and 28 edges of absorption by as much, either way."}}, "run_times": {"this_property": ["HSE06 single point with band energies (78 atoms, 12 k-points, bands at 8 k-points): 62 s on 32 vCPUs (AMD EPYC).", "r²SCAN single point, 2 runs (78 atoms): 11 s (18 k-points) and 26 s (75 k-points) on 16 vCPUs (AMD EPYC).", "r²SCAN single point with band energies, 3 runs (78 atoms, 18 k-points): from 16 s (bands at 15 k-points) to 27 s (bands at 54 k-points) on 16 vCPUs (AMD EPYC), summing to 63 s.", "r²SCAN+SOC single point with band energies (78 atoms, 18 k-points, with a search for the band edges over many further k-points): 48 s on 16 vCPUs (AMD EPYC).", "Together these used 73 vCPU-minutes.", "Of these, the runs added for a study of the band edges with spin–orbit coupling (methods run: r²SCAN, r²SCAN+SOC) used 39 vCPU-minutes.", "A calculation may also rest on runs that weren't added for it."]}}